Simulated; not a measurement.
{"property": "capture of carriers at a defect's level", "host": "monoclinic HfO₂", "formula": "HfO2", "space_group": "P2_1/c", "defect": "In on a site of Hf next to La on a site of Hf", "symbol": "In_Hf–La_Hf", "level": "(-1/-2)", "series": ["Capture at the levels of In_Hf–La_Hf in monoclinic HfO₂", "Capture at the (-1/-2) level of In_Hf in monoclinic HfO₂, alone and with a neighbouring defect", "Capture at the (-1/-2) level of La_Hf in monoclinic HfO₂, alone and with a neighbouring defect"], "method": "Every value is calculated by DFT, and not measured, in our plane-wave PAW DFT code. Each is under its method's name: the screened hybrid HSE06; DD-r²SCAN, which is r²SCAN with a share of 1/ε∞ = 0.22 of unscreened exact exchange; the middle-range hybrid HISS; or plain r²SCAN, whose gap is too narrow. The cell has 144 sites, on r²SCAN's lattice, with one mean-value k-point and smooth cutoffs centred on 510 eV (HSE06 and HISS) and 540 eV (DD-r²SCAN and r²SCAN). Each charge's start came from a search of many sites, shapes and spins in r²SCAN and HSE06, on an earlier build. HSE06 relaxed those starts. To find two states that a downhill path joins, one charge's structure is then given the other charge and relaxed. Each method relaxed both states at those spins, and followed each along the line through the minima, with closed shells kept unpolarised. Lower electronic states were searched for at both minima's structures, and not at the other points. The points take a looser SCF tolerance than the default, which moved a test's energy by under 0.2 meV. Where the carrier leaves its orbital on the defect, the difference of the two curves is extended as a straight line. Levels have Kumagai and Oba's correction (Phys. Rev. B 89, 195205), and count from that method's own band edges. The ions beyond the cell are added, as a second vibration that a point charge displaces, to the relaxation energies, Huang–Rhys factors, light, barriers and cross-sections. Cross-sections follow Alkauskas, Yan and Van de Walle (Phys. Rev. B 90, 075202), on each method's anharmonic curves. All take HSE06's electron–phonon coupling with the bands within 26 meV of the edge, uncorrected for the cell's charge, and a point charge's Sommerfeld factor at HSE06's harmonic mean mass. That analysis is by our own code. There is no spin–orbit coupling, dispersion term, vibrational entropy or narrowing of the gap by vibrations.", "lab_check": {"result": "This kind missed most of the marks that were set before it was compared with measurements. Only its levels passed. The figures are HSE06's, mostly for Si, Ge and GaN, and no gate oxide or silicon nitride was checked.", "levels": "Passed in HSE06 and DD-r²SCAN, and missed in the other two. 55 of 57 were found, and missed by 0.13 eV on average (10% of the gap), and by up to 0.67. DD-r²SCAN's missed by 0.13, HISS's by 0.18 and r²SCAN's by 0.28. Differences within a host missed by 0.14 eV, which is 90% of their mean size, though those over 0.2 eV had the right sign in 93% of pairs. The only three in oxides (Ga₂O₃ and ZnO) were all about 0.4 eV too shallow (34 to 71% of their depth). HSE06's gaps of GaN and AlN are 8% too narrow, and the other hybrids' 5 to 16% too wide. Oxides' gaps may be further off.", "relaxation_energies": "Missed. 20 were too large by 0.17 eV on average (53% of the measured mean), as an offset and not a factor, and the other hybrids' were larger still. In GaN about 0.07 eV of that comes from how the measured ones are defined. Changes within a host were good to 28%, and those over 0.1 eV had the right sign in 96% of pairs. Ten phonon energies were 37% too low, largely as they leave out the ions beyond the cell.", "light": "Missed. All 16 energies were too low, by 0.45 eV on average (17%; DD-r²SCAN's missed by 12% and HISS's by 11%) and by up to 1.3 in ZnO, though changes over 0.2 eV within a host all had the right sign. Ten widths in GaN were within 11% on average, but their order was unreliable.", "cross_sections": "Missed badly. 30 of 44 got a value. The 16 that release under three times their relaxation energy were off by a median factor of 10, and by up to 10⁵. The other 14 were off by a median factor of about 6,000, and by up to 10¹⁰ or more, nearly all too low, as were all 7 at attractive centres.", "barriers": "Missed. The cross-sections' own had a value for only 11, which missed by 0.02 eV on average, or as much as their size. Of the 16 classical barriers on the curves, 8 were under 0.1 eV, and the rest were 0.12 to 2.3 eV. So a high barrier or a small cross-section here doesn't show that the real capture is slow."}, "known_error": "A random sample, of 69 levels of 25 defects, was repeated in HSE06 in a cell about twice as large, at one k-point. In gaps over 2 eV the levels moved by 0.3% of the gap on average, the relaxation energies by 1.5% of their mean and the barriers by 5% of theirs. In narrower gaps those were 1.3%, 7% and 27%, the last mostly in a few cases. Cross-sections typically moved under twofold, but at worst by over 10⁵ (in Ge). By the later, fuller set of those repeats, about one in nine distances between the minima, and one in seven Huang–Rhys factors, moved by 10% or more. Searching 26 crossings in all coordinates changed their barriers by about 20% of their mean, and lowered 5 by over 0.1 eV. In a small cell, VASP's HSE06 repeated 172 sums of the two relaxation energies to 0.3% of their mean in the wider gaps, and to 0.5% in the narrower. In one more it ended in another electronic state, and was 55% higher. A barrier that rests on an extended curve is rough. Searching 61 defects again, with three times the random moves, found a lower state at 7 of their 183 stable charges (4%).", "definitions": "Q is the mass-weighted distance along the straight line from the higher charge's minimum (x = 0) to the lower's (x = 1). A charge's relaxation energy is its energy at the other's structure above its own minimum. Its phonon energy is from the cell's curvature along Q about that minimum, and its Huang–Rhys factor counts the phonons in its relaxation. A barrier on the curves is the least classical energy at which the two states meet, with the carrier at its band's edge. Tunnelling or a crossing off the line can make a real activation energy far lower, and a repulsive centre's field adds to it. Marcus's is (released − λ)²/4λ, for the mean relaxation energy λ, where the two are within twofold. A capture is inverted if it releases more than the final charge's relaxation energy. Light's energies are vertical ones, between the level and that band's edge. They're given where they lie in the gap and both charges keep the carrier on the defect, and don't show that it glows. A width is at half height, for a Gaussian. It takes one vibration along the line for all those in the cell, and so is narrower than they would give wherever soft and stiff ones both take part. A cross-section is for direct capture by many phonons alone, into one final structure, and is the coefficient over √(3kT/m), with the density-of-states mass. It leaves out capture through excited or hydrogen-like states, other vibrations, Auger capture and light, so a real one can be far larger. The carrier is taken to be in its band, though many oxides trap holes by themselves. A host's atom between the sites, with an empty site beside it, has sometimes just swung aside by about 1 Å, with its bonds whole. A small v is a vacancy.", "notes_with_values_in_HSE06_unless_they_name_another_method": ["In this host HSE06 traps a hole with no defect, about 0.11 eV from its band's edge. So a defect binds one only by as much as its level is deeper than that.", "Some of these results are doubtful; see the notes after them."], "band_gap_eV": {"HSE06": 5.72, "DD-r²SCAN": 6.58, "HISS": 6.58, "r²SCAN": 4.59}, "level_above_valence_band_eV": {"HSE06": 1.32, "DD-r²SCAN": 1.77, "HISS": 1.77, "r²SCAN": 0.69}, "distance_between_the_minima_u½Å": {"HSE06": 3.39, "DD-r²SCAN": 3.44, "HISS": 3.42, "r²SCAN": 3.22}, "longest_move_of_an_atom_Å": {"HSE06": 0.24, "DD-r²SCAN": 0.25, "HISS": 0.26, "r²SCAN": 0.21}, "part_of_each_relaxation_energy_from_ions_beyond_the_cell_eV": 0.28, "states": [{"charge": -1, "net_spin_μB": 1, "structure_in_HSE06": "One In lies on a 7-fold site of Hf, with 7 O at 2.07 to 2.69 Å. One La lies on a 7-fold site of Hf, with 7 O at 2.23 to 2.48 Å. Those two atoms are 3.82 Å apart.", "relaxation_is_a_rough_one_from_an_extended_curve_in": "r²SCAN", "relaxation_energy_eV": {"HSE06": 1.09, "DD-r²SCAN": 1.18, "HISS": 1.28, "r²SCAN": 0.93}, "phonon_energy_meV": {"HSE06": 27, "DD-r²SCAN": 27, "HISS": 29, "r²SCAN": 23}, "Huang_Rhys_factor": {"HSE06": 33.0, "DD-r²SCAN": 36.0, "HISS": 38.0, "r²SCAN": 31.0}}, {"charge": -2, "net_spin_μB": 0, "structure_in_HSE06": "One In lies on a 7-fold site of Hf, with 7 O at 2.04 to 2.63 Å. One La lies on a 7-fold site of Hf, with 7 O at 2.22 to 2.47 Å. Those two atoms are 3.84 Å apart.", "relaxation_energy_eV": {"HSE06": 1.51, "DD-r²SCAN": 1.58, "HISS": 1.68, "r²SCAN": 1.26}, "phonon_energy_meV": {"HSE06": 29, "DD-r²SCAN": 30, "HISS": 31, "r²SCAN": 28}, "Huang_Rhys_factor": {"HSE06": 45.0, "DD-r²SCAN": 47.0, "HISS": 49.0, "r²SCAN": 39.0}}], "electron_capture": {"reaction": "In_Hf–La_Hf(-1) + e⁻ → In_Hf–La_Hf(-2)", "centre": "repulsive", "energy_released_eV": {"HSE06": 4.4, "DD-r²SCAN": 4.81, "HISS": 4.81, "r²SCAN": 3.9}, "Marcus's_barrier_eV": {"HSE06": 1.85, "DD-r²SCAN": 2.13, "HISS": 1.87, "r²SCAN": 1.79}, "emitted_light_eV": {"HSE06": 2.89, "DD-r²SCAN": 3.23, "HISS": 3.13, "r²SCAN": 2.64}, "its_width_at_0_K_eV": {"HSE06": 0.61, "DD-r²SCAN": 0.62, "HISS": 0.65, "r²SCAN": 0.56}, "absorbed_light_that_frees_the_carrier_eV": {"HSE06": 5.49, "DD-r²SCAN": 5.99, "HISS": 6.09}, "direct_multiphonon_cross_section_at_300_K_cm²": {"HSE06": "under 1e-24", "DD-r²SCAN": "under 1e-24", "HISS": "under 1e-24", "r²SCAN": "under 1e-24"}, "in_HSE06": {"coupling_eV_per_u½Å": 0.01, "coupling_taken_at": "In_Hf–La_Hf(-2)", "Sommerfeld_factor_at_300_K": 0.009}}, "hole_capture": {"reaction": "In_Hf–La_Hf(-2) + h⁺ → In_Hf–La_Hf(-1)", "centre": "attractive", "energy_released_eV": {"HSE06": 1.32, "DD-r²SCAN": 1.77, "HISS": 1.77, "r²SCAN": 0.69}, "barrier_rests_on_an_extended_curve_in": "HSE06, DD-r²SCAN, HISS and r²SCAN", "barrier_on_the_curves_eV": {"HSE06": 0.02, "HISS": 0.06, "r²SCAN": 0.02}, "Marcus's_barrier_eV": {"HSE06": 0.0, "DD-r²SCAN": 0.03, "HISS": 0.01, "r²SCAN": 0.04}, "emitted_light_eV": {"HSE06": 0.23, "DD-r²SCAN": 0.59, "HISS": 0.49}, "its_width_at_0_K_eV": {"DD-r²SCAN": 0.46}, "absorbed_light_that_frees_the_carrier_eV": {"HSE06": 2.83, "DD-r²SCAN": 3.35, "HISS": 3.45, "r²SCAN": 1.95}, "doubts_on_the_cross_section": "A value over 1.4e-14 cm² passes what s-wave scattering allows at 300 K, so it only shows that the capture is very fast.", "direct_multiphonon_cross_section_at_300_K_cm²": {"HSE06": 2.1e-14, "DD-r²SCAN": 2.4e-15, "HISS": 6.2e-15, "r²SCAN": 1.5e-14}, "its_range_among_the_hybrids_in_decades": 0.9, "in_HSE06": {"coupling_eV_per_u½Å": 0.0047, "coupling_taken_at": "In_Hf–La_Hf(-1)", "Sommerfeld_factor_at_300_K": 30.0, "coefficient_at_300_K_cm³_per_s": 1.4e-07, "cross_section_cm²": {"150 K": 3.9e-14, "450 K": 1.5e-14}, "its_activation_energy_near_300_K_eV": -0.02}}, "agreement_between_methods": {"the_level_lies": {"in the gap's lower half": "HSE06, DD-r²SCAN, HISS and r²SCAN"}, "the_lower_barrier_on_the_curves_is": {"the hole's": "HSE06, DD-r²SCAN, HISS and r²SCAN"}, "the_electron's_capture_is": {"inverted": "HSE06, DD-r²SCAN, HISS and r²SCAN"}, "the_hole's_capture_is": {"inverted": "HSE06, DD-r²SCAN and HISS", "not inverted": "r²SCAN"}, "range_of_λ_among_the_hybrids_as_percent_of_its_mean": 13}, "atoms_in_HSE06": {"orbital_that_takes_the_carrier": "By Löwdin's projections at x = 0.5 and one k-point, which can make like atoms differ, it has 39% on O13 (mostly p), 38% on O2 (mostly p) and 5% on La1 (mostly d), and 3% on the half of the atoms that is furthest from the defect.", "bonds_and_near_distances_that_change_most_Å_from_-1_to_-2": ["O2–O13 2.12 → 2.46", "O2–Hf2 2.995 → 3.185", "O5–La1 3.383 → 3.545", "O2–La1 2.353 → 2.218", "Hf3–O13 2.156 → 2.035", "Hf1–O14 2.072 → 2.152", "O3–In1 2.133 → 2.207"], "columns": "atom | place at x = 0, in Å from the defect's middle | move to x = 1, in Å | moments at x = 0 and 1, in μB | Bader charges likewise", "nearest_atoms": ["In1 | -1.36 -1.32 0.25 | 0.01 0.09 -0.09 | 0.00 0.00 | 2.03 2.04", "La1 | 1.36 1.32 -0.25 | 0.09 0.04 -0.01 | 0.04 0.00 | 2.19 2.17", "O1 | 0.53 -2.15 0.39 | -0.03 -0.04 0.02 | 0.00 0.00 | -1.36 -1.35", "O2 | -0.76 0.41 -0.72 | 0.23 0.02 0.04 | 0.44 0.00 | -1.07 -1.34", "O3 | -2.49 -2.75 1.35 | 0.02 0.02 -0.02 | 0.00 0.00 | -1.39 -1.39", "O4 | -2.06 -2.58 -1.33 | 0.01 -0.02 -0.01 | 0.00 0.00 | -1.39 -1.39", "O5 | -0.49 -0.38 2.02 | -0.04 -0.05 0.05 | 0.00 0.00 | -1.36 -1.36", "O6 | 0.34 3.18 0.43 | 0.02 0.03 0.00 | 0.00 0.00 | -1.35 -1.35", "O7 | -2.96 0.00 1.13 | 0.00 0.00 -0.01 | 0.00 0.00 | -1.40 -1.40", "O8 | 2.35 -0.13 1.25 | 0.00 -0.01 0.01 | 0.00 0.00 | -1.40 -1.40", "O9 | 0.73 2.13 -2.38 | 0.01 0.02 -0.02 | 0.01 0.00 | -1.35 -1.35", "O10 | 2.73 -0.20 -1.55 | 0.03 -0.01 -0.02 | 0.00 0.00 | -1.40 -1.40", "O11 | 2.71 2.56 1.41 | 0.04 0.03 0.03 | 0.01 0.00 | -1.40 -1.40", "O12 | 3.15 2.62 -1.36 | 0.06 0.03 -0.03 | 0.01 0.00 | -1.40 -1.41", "O13 | -2.62 0.07 -1.69 | -0.10 -0.05 -0.01 | 0.46 0.00 | -1.09 -1.39", "Hf2 | -3.52 1.49 -0.30 | -0.01 -0.05 -0.04 | 0.00 0.00 | 2.78 2.77", "Hf3 | -3.15 -1.59 -2.96 | -0.02 0.06 0.02 | 0.01 0.00 | 2.76 2.75", "O14 | -1.61 2.55 -3.97 | 0.00 -0.02 0.03 | 0.00 0.00 | -1.41 -1.41"]}, "curves_in_HSE06": {"columns": "x | Q in u½Å | the cell's energy in eV above its own minimum, of In_Hf–La_Hf(-1) | of In_Hf–La_Hf(-2). Brackets mark a point that the curve leaves out, as one charge's electrons are changing their state there or before it, and a dash one that wasn't obtained.", "points": ["-1.44 | -4.88 | 2.628 | (7.854)", "-1.10 | -3.71 | 1.426 | 5.812", "-0.75 | -2.53 | 0.623 | 3.942", "-0.39 | -1.32 | 0.159 | 2.423", "0.00 | 0.00 | 0.000 | 1.222", "0.25 | 0.85 | 0.059 | 0.678", "0.50 | 1.69 | 0.225 | 0.297", "0.75 | 2.54 | 0.482 | 0.074", "1.00 | 3.39 | 0.804 | 0.000", "1.34 | 4.55 | (1.128) | 0.137", "1.72 | 5.83 | – | 0.598", "2.10 | 7.12 | – | 1.401", "2.50 | 8.48 | – | 2.604"]}, "host_crystal": {"primitive_cell_Å": ["5.1136 0.0000 -0.0068", "0.0000 5.1816 0.0000", "-0.8647 0.0000 5.2237"], "supercell_matrix": [[-1, 2, -1], [1, 2, 1], [2, -1, -1]], "nearest_image_Å": 12.4, "means_over_directions_in_r²SCAN": {"optical_permittivity": 4.55, "static_permittivity": 17.6, "mean_longitudinal_optical_phonon_meV": 83}, "masses_of_one_band_and_valley_in_HSE06": {"electron": {"density_of_states": 1.6, "harmonic_mean": 1.3}, "hole": {"density_of_states": 3.1, "harmonic_mean": 2.7}}}, "notes_on_the_results": {"notes_with_values_in_HSE06_unless_they_name_another_method": ["In_Hf–La_Hf(-1) is never the lowest charge (a negative U), by at least 0.02 eV: 0 and -2 are equal at 1.34 eV from the valence band's edge.", "In the search for starts this pair at -2 lay above its separated parts at every Fermi level, so there it isn't bound, and would last only while they can't move."]}, "run_times": ["HSE06 relaxation and search for lower electronic states in our DFT code, 3 runs (144 atoms): 33 to 39 s each on one H100.", "HSE06 in our DFT code: both charges' relaxations, the points of both curves, and the searches for lower electronic states (144 atoms): 250 s on one H100.", "HSE06 relaxation of the perfect supercell, and band edges in the primitive cell, in our DFT code (144 atoms): 19 s on one H200.", "HSE06 electron–phonon couplings with the band edges in our DFT code (144 atoms): 150 s on one H100.", "DD-r²SCAN in our DFT code: both charges' relaxations, the points of both curves, and the searches for lower electronic states (144 atoms): 273 s on one H100.", "DD-r²SCAN relaxation of the perfect supercell, and band edges in the primitive cell, in our DFT code (144 atoms): 17 s on one H200.", "HISS in our DFT code: both charges' relaxations, the points of both curves, and the searches for lower electronic states (144 atoms): 294 s on one H100.", "HISS relaxation of the perfect supercell, and band edges in the primitive cell, in our DFT code (144 atoms): 49 s on one H200.", "r²SCAN in our DFT code: both charges' relaxations, the points of both curves, and the searches for lower electronic states (144 atoms): 1,138 s on 32 vCPUs (Intel Xeon 6975P-C).", "r²SCAN relaxation of the perfect supercell, and band edges in the primitive cell, in our DFT code (144 atoms): 20 s on 32 vCPUs (AMD EPYC)."]}